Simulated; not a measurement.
{"series": "Dopants on 1.39% of the Cd sites of wurtzite CdSe (2.4×10²⁰ cm⁻³)", "what_changes": "the dopant", "about": "These values are gathered from the members' own records, and the series may have further members that aren't given here. A pair of members is compared in the methods that have both. The methods disagree on it if two put it in opposite orders, each by more than any stated margin, and it's otherwise too close to tell if one is within that margin. Signs are counted likewise. A percentage is null where the mean size is within the margin. Agreement between methods doesn't show that they're right.", "quantities": [{"quantity": "free electrons for each dopant, with holes negative", "methods_and_checks": ["Plane-wave PAW calculations in VASP 6.6.1 (our patched build) of ordered supercells with the undoped lattice, on r²SCAN's structures (with rVV10 in a layered host), with no spin–orbit coupling. Our own script unfolds their bands onto the host's."], "members": [{"member": "Al", "r²SCAN": 1.0, "TASK": 1.0, "LAK": 1.0}, {"member": "Ga", "r²SCAN": 1.0, "TASK": 1.0, "LAK": 1.0}, {"member": "In", "r²SCAN": 1.0, "TASK": 1.0, "LAK": 1.0}], "agreement": {"margin": 0.15, "all methods": {"on_each_member's_sign": {"agree": 3, "disagree": 0}, "on_each_pair's_order": {"agree": 0, "disagree": 0, "too_close_to_tell": 3}}, "TASK against r²SCAN": {"on_each_member's_sign": {"agree": 3, "disagree": 0}, "on_each_pair's_order": {"agree": 0, "disagree": 0, "too_close_to_tell": 3}, "mean_difference": 0.0, "mean_absolute_difference_as_percent_of_the_mean_size": 0.0, "mean_absolute_difference_in_changes_between_members_as_percent_of_their_mean_size": null}, "LAK against r²SCAN": {"on_each_member's_sign": {"agree": 3, "disagree": 0}, "on_each_pair's_order": {"agree": 0, "disagree": 0, "too_close_to_tell": 3}, "mean_difference": 0.0, "mean_absolute_difference_as_percent_of_the_mean_size": 0.0, "mean_absolute_difference_in_changes_between_members_as_percent_of_their_mean_size": null}}}, {"quantity": "the change in the gap between the host's band edges, at the undoped lattice, in eV", "methods_and_checks": ["Plane-wave PAW calculations in VASP 6.6.1 (our patched build) of ordered supercells with the undoped lattice, on r²SCAN's structures (with rVV10 in a layered host), with no spin–orbit coupling. Our own script unfolds their bands onto the host's. None of these functionals has the carriers' dynamical screening, which narrows a real doped crystal's gap, and only the hybrid has part of their exchange. The gap's narrowing by carriers missed our check: for Si in β-Ga₂O₃ and Zn in GaAs, HSE06 gave only about 12% of that inferred from measurements, and the meta-GGAs about 5%. For 11 isovalent dopants in tetrahedral hosts and In₂O₃, HSE06's change of gap, with the lattice free, always had the measured sign, and a median error of 0.02 eV, or 18% (15 to 34% in the meta-GGAs). It missed our check on the differences between one host's dopants. The array's shape matters. For 147 dopants in two shapes of cell, scaled to one concentration, r²SCAN's change of gap differed by a median of 0.012 eV (28% of it), and for one in ten by over 0.04 eV, or more than its own size. The edges are the host's own, at Γ and at Γ, and each is the mean of any states that the dopant splits, at one k-point of the cell. Its own states, a split-off one or another valley may lie further into the gap."], "members": [{"member": "Al", "r²SCAN": -0.007, "TASK": -0.016, "LAK": -0.007}, {"member": "Ga", "r²SCAN": -0.038, "TASK": -0.065, "LAK": -0.038}, {"member": "In", "r²SCAN": -0.034, "TASK": -0.064, "LAK": -0.033}], "agreement": {"margin": 0.01, "all methods": {"on_each_member's_sign": {"agree": 2, "disagree": 0, "too_close_to_tell": 1}, "on_each_pair's_order": {"agree": 2, "disagree": 0, "too_close_to_tell": 1}}, "TASK against r²SCAN": {"on_each_member's_sign": {"agree": 2, "disagree": 0, "too_close_to_tell": 1}, "on_each_pair's_order": {"agree": 2, "disagree": 0, "too_close_to_tell": 1}, "mean_difference": -0.022, "mean_absolute_difference_as_percent_of_the_mean_size": 83.5, "mean_absolute_difference_in_changes_between_members_as_percent_of_their_mean_size": 67.7}, "LAK against r²SCAN": {"on_each_member's_sign": {"agree": 2, "disagree": 0, "too_close_to_tell": 1}, "on_each_pair's_order": {"agree": 2, "disagree": 0, "too_close_to_tell": 1}, "mean_difference": 0.000333, "mean_absolute_difference_as_percent_of_the_mean_size": 1.3, "mean_absolute_difference_in_changes_between_members_as_percent_of_their_mean_size": 3.2}}}, {"quantity": "the change in the gap once the lattice is free, in eV", "methods_and_checks": ["Plane-wave PAW calculations in VASP 6.6.1 (our patched build) of ordered supercells with the undoped lattice, on r²SCAN's structures (with rVV10 in a layered host), with no spin–orbit coupling. Our own script unfolds their bands onto the host's. None of these functionals has the carriers' dynamical screening, which narrows a real doped crystal's gap, and only the hybrid has part of their exchange. The gap's narrowing by carriers missed our check: for Si in β-Ga₂O₃ and Zn in GaAs, HSE06 gave only about 12% of that inferred from measurements, and the meta-GGAs about 5%. For 11 isovalent dopants in tetrahedral hosts and In₂O₃, HSE06's change of gap, with the lattice free, always had the measured sign, and a median error of 0.02 eV, or 18% (15 to 34% in the meta-GGAs). It missed our check on the differences between one host's dopants. The array's shape matters. For 147 dopants in two shapes of cell, scaled to one concentration, r²SCAN's change of gap differed by a median of 0.012 eV (28% of it), and for one in ten by over 0.04 eV, or more than its own size. The edges are the host's own, at Γ and at Γ, and each is the mean of any states that the dopant splits, at one k-point of the cell. Its own states, a split-off one or another valley may lie further into the gap. To that is added the undoped host's change of gap, in r²SCAN, under the strain that would free the doped cell."], "members": [{"member": "Al", "r²SCAN": -0.007, "TASK": -0.016, "LAK": -0.007}, {"member": "Ga", "r²SCAN": -0.039, "TASK": -0.065, "LAK": -0.039}, {"member": "In", "r²SCAN": -0.042, "TASK": -0.071, "LAK": -0.041}], "agreement": {"margin": 0.01, "all methods": {"on_each_member's_sign": {"agree": 2, "disagree": 0, "too_close_to_tell": 1}, "on_each_pair's_order": {"agree": 2, "disagree": 0, "too_close_to_tell": 1}}, "TASK against r²SCAN": {"on_each_member's_sign": {"agree": 2, "disagree": 0, "too_close_to_tell": 1}, "on_each_pair's_order": {"agree": 2, "disagree": 0, "too_close_to_tell": 1}, "mean_difference": -0.0213, "mean_absolute_difference_as_percent_of_the_mean_size": 72.7, "mean_absolute_difference_in_changes_between_members_as_percent_of_their_mean_size": 57.1}, "LAK against r²SCAN": {"on_each_member's_sign": {"agree": 2, "disagree": 0, "too_close_to_tell": 1}, "on_each_pair's_order": {"agree": 2, "disagree": 0, "too_close_to_tell": 1}, "mean_difference": 0.000333, "mean_absolute_difference_as_percent_of_the_mean_size": 1.1, "mean_absolute_difference_in_changes_between_members_as_percent_of_their_mean_size": 2.9}}}, {"quantity": "the Fermi level's depth into the conduction band, in eV", "methods_and_checks": ["Plane-wave PAW calculations in VASP 6.6.1 (our patched build) of ordered supercells with the undoped lattice, on r²SCAN's structures (with rVV10 in a layered host), with no spin–orbit coupling. Our own script unfolds their bands onto the host's. The rise of the absorption edge, or of the Fermi level over the valence edge, missed our check: for 10 donors in oxides and GaN, HSE06's was always above the measured one, by a median of 0.24 eV, or 82%, and the meta-GGAs' by 0.23 to 0.29 eV. It had the right order in 39 of the 41 pairs of one lab's samples that differ by over 0.05 eV. Between two shapes of cell, for 120 donors and acceptors in r²SCAN, the dopant's effect on the Fermi level differed by a median of 0.006 eV (2% of its depth), and for one in ten by over 0.04 eV (9%). Its effect on the mass differed by under 4% of the mass for nine in ten."], "members": [{"member": "Al", "r²SCAN": 0.808, "TASK": 0.679, "LAK": 0.735}, {"member": "Ga", "r²SCAN": 0.8, "TASK": 0.653, "LAK": 0.726}, {"member": "In", "r²SCAN": 0.795, "TASK": 0.633, "LAK": 0.72}], "agreement": {"margin": 0.03, "all methods": {"on_each_member's_sign": {"agree": 3, "disagree": 0}, "on_each_pair's_order": {"agree": 0, "disagree": 0, "too_close_to_tell": 3}}, "TASK against r²SCAN": {"on_each_member's_sign": {"agree": 3, "disagree": 0}, "on_each_pair's_order": {"agree": 0, "disagree": 0, "too_close_to_tell": 3}, "mean_difference": -0.146, "mean_absolute_difference_as_percent_of_the_mean_size": 18.2, "mean_absolute_difference_in_changes_between_members_as_percent_of_their_mean_size": null}, "LAK against r²SCAN": {"on_each_member's_sign": {"agree": 3, "disagree": 0}, "on_each_pair's_order": {"agree": 0, "disagree": 0, "too_close_to_tell": 3}, "mean_difference": -0.074, "mean_absolute_difference_as_percent_of_the_mean_size": 9.2, "mean_absolute_difference_in_changes_between_members_as_percent_of_their_mean_size": null}}}, {"quantity": "the electrons' optical mass, in free electron masses", "methods_and_checks": ["Plane-wave PAW calculations in VASP 6.6.1 (our patched build) of ordered supercells with the undoped lattice, on r²SCAN's structures (with rVV10 in a layered host), with no spin–orbit coupling. Our own script unfolds their bands onto the host's. The masses missed our check against measured plasma energies: for 10 pairs of host and dopant, HSE06's median error was 32%, and the meta-GGAs' 19 to 34%. In HSE06, Mo in In₂O₃ got no mass, and counts as a miss. P in Ge was within 1%, Sn in In₂O₃ about 10% too light, C in GaAs 45% too heavy, and Nb in SrTiO₃ 65% too light. Two labs' masses for Al in ZnO themselves differ by a factor of 1.8. Between two shapes of cell, for 120 donors and acceptors in r²SCAN, the dopant's effect on the Fermi level differed by a median of 0.006 eV (2% of its depth), and for one in ten by over 0.04 eV (9%). Its effect on the mass differed by under 4% of the mass for nine in ten."], "members": [{"member": "Al", "r²SCAN": 0.261, "TASK": 0.275, "LAK": 0.269}, {"member": "Ga", "r²SCAN": 0.267, "TASK": 0.292, "LAK": 0.275}, {"member": "In", "r²SCAN": 0.27, "TASK": 0.308, "LAK": 0.278}], "agreement": {"margin": 0.02, "all methods": {"on_each_member's_sign": {"agree": 3, "disagree": 0}, "on_each_pair's_order": {"agree": 0, "disagree": 0, "too_close_to_tell": 3}}, "TASK against r²SCAN": {"on_each_member's_sign": {"agree": 3, "disagree": 0}, "on_each_pair's_order": {"agree": 0, "disagree": 0, "too_close_to_tell": 3}, "mean_difference": 0.0257, "mean_absolute_difference_as_percent_of_the_mean_size": 9.6, "mean_absolute_difference_in_changes_between_members_as_percent_of_their_mean_size": null}, "LAK against r²SCAN": {"on_each_member's_sign": {"agree": 3, "disagree": 0}, "on_each_pair's_order": {"agree": 0, "disagree": 0, "too_close_to_tell": 3}, "mean_difference": 0.008, "mean_absolute_difference_as_percent_of_the_mean_size": 3.0, "mean_absolute_difference_in_changes_between_members_as_percent_of_their_mean_size": null}}}, {"quantity": "the electrons' optical mass over that of the undoped host's rigid bands with as many, less one, in %", "methods_and_checks": ["Plane-wave PAW calculations in VASP 6.6.1 (our patched build) of ordered supercells with the undoped lattice, on r²SCAN's structures (with rVV10 in a layered host), with no spin–orbit coupling. Our own script unfolds their bands onto the host's. Between two shapes of cell, for 120 donors and acceptors in r²SCAN, the dopant's effect on the Fermi level differed by a median of 0.006 eV (2% of its depth), and for one in ten by over 0.04 eV (9%). Its effect on the mass differed by under 4% of the mass for nine in ten."], "members": [{"member": "Al", "r²SCAN": 0.0, "TASK": 0.0, "LAK": 0.0}, {"member": "Ga", "r²SCAN": 3.0, "TASK": 7.0, "LAK": 3.0}, {"member": "In", "r²SCAN": 4.0, "TASK": 13.0, "LAK": 4.0}], "agreement": {"margin": 8.0, "all methods": {"on_each_member's_sign": {"agree": 0, "disagree": 0, "too_close_to_tell": 3}, "on_each_pair's_order": {"agree": 0, "disagree": 0, "too_close_to_tell": 3}}, "TASK against r²SCAN": {"on_each_member's_sign": {"agree": 0, "disagree": 0, "too_close_to_tell": 3}, "on_each_pair's_order": {"agree": 0, "disagree": 0, "too_close_to_tell": 3}, "mean_difference": 4.33, "mean_absolute_difference_as_percent_of_the_mean_size": null, "mean_absolute_difference_in_changes_between_members_as_percent_of_their_mean_size": null}, "LAK against r²SCAN": {"on_each_member's_sign": {"agree": 0, "disagree": 0, "too_close_to_tell": 3}, "on_each_pair's_order": {"agree": 0, "disagree": 0, "too_close_to_tell": 3}, "mean_difference": 0.0, "mean_absolute_difference_as_percent_of_the_mean_size": null, "mean_absolute_difference_in_changes_between_members_as_percent_of_their_mean_size": null}}}, {"quantity": "the rise of the vertical absorption edge with electrons, at the undoped lattice, in eV", "methods_and_checks": ["Plane-wave PAW calculations in VASP 6.6.1 (our patched build) of ordered supercells with the undoped lattice, on r²SCAN's structures (with rVV10 in a layered host), with no spin–orbit coupling. Our own script unfolds their bands onto the host's. None of these functionals has the carriers' dynamical screening, which narrows a real doped crystal's gap, and only the hybrid has part of their exchange. The rise of the absorption edge, or of the Fermi level over the valence edge, missed our check: for 10 donors in oxides and GaN, HSE06's was always above the measured one, by a median of 0.24 eV, or 82%, and the meta-GGAs' by 0.23 to 0.29 eV. It had the right order in 39 of the 41 pairs of one lab's samples that differ by over 0.05 eV."], "members": [{"member": "Al", "r²SCAN": 0.892, "TASK": 0.753, "LAK": 0.816}, {"member": "Ga", "r²SCAN": 0.852, "TASK": 0.679, "LAK": 0.776}, {"member": "In", "r²SCAN": 0.85, "TASK": 0.66, "LAK": 0.775}], "agreement": {"margin": 0.03, "all methods": {"on_each_member's_sign": {"agree": 3, "disagree": 0}, "on_each_pair's_order": {"agree": 2, "disagree": 0, "too_close_to_tell": 1}}, "TASK against r²SCAN": {"on_each_member's_sign": {"agree": 3, "disagree": 0}, "on_each_pair's_order": {"agree": 2, "disagree": 0, "too_close_to_tell": 1}, "mean_difference": -0.167, "mean_absolute_difference_as_percent_of_the_mean_size": 19.4, "mean_absolute_difference_in_changes_between_members_as_percent_of_their_mean_size": null}, "LAK against r²SCAN": {"on_each_member's_sign": {"agree": 3, "disagree": 0}, "on_each_pair's_order": {"agree": 2, "disagree": 0, "too_close_to_tell": 1}, "mean_difference": -0.0757, "mean_absolute_difference_as_percent_of_the_mean_size": 8.8, "mean_absolute_difference_in_changes_between_members_as_percent_of_their_mean_size": null}}}, {"quantity": "the lattice's mean linear strain over the dopants' density, in Å³", "methods_and_checks": ["r²SCAN in VASP 6.6.1 (our patched build): the stress of an ordered supercell, relaxed at the undoped lattice, over the host's stiffness. Against measured lattices, for 17 dopants in Si, Ge, diamond, GaAs, GaSb and two oxides, the median error in the strain over the dopants' density was 0.25 Å³, or 9%, with every sign right, which passed our check. In those oxides, Nb's in SrTiO₃ was 1% too large, and Sn's in In₂O₃ 37% too small. It has no layered host."], "members": [{"member": "Al", "r²SCAN": -0.87}, {"member": "Ga", "r²SCAN": -0.52}, {"member": "In", "r²SCAN": 3.63}]}, {"quantity": "the scattering potential for electrons, in eV Å³", "methods_and_checks": ["Plane-wave PAW calculations in VASP 6.6.1 (our patched build) of ordered supercells with the undoped lattice, on r²SCAN's structures (with rVV10 in a layered host), with no spin–orbit coupling. Our own script unfolds their bands onto the host's. The array folds host states near the conduction edge onto each other, and the dopant's self-consistent potential mixes them. The scattering potential is the root-mean-square matrix element between those that first become nearly level, about 0.56 eV from the edge and 0.30 Å⁻¹ apart, times the cell's volume. Where a second band is nearly level at the same wavevector, the mean includes the element with it too, which may be zero by symmetry. In the Born approximation the rate of scattering between them goes as its square. It isn't a mobility, and says nothing of scattering between other states. It's left out where the dopant mixes them strongly with further levels. It hasn't been checked against measurements."], "members": [{"member": "Al", "r²SCAN": 110.0, "TASK": 140.0, "LAK": 130.0}, {"member": "Ga", "r²SCAN": 220.0, "TASK": 330.0, "LAK": 250.0}, {"member": "In", "r²SCAN": 230.0, "TASK": 350.0, "LAK": 250.0}], "agreement": {"margin": 10.0, "all methods": {"on_each_member's_sign": {"agree": 3, "disagree": 0}, "on_each_pair's_order": {"agree": 2, "disagree": 0, "too_close_to_tell": 1}}, "TASK against r²SCAN": {"on_each_member's_sign": {"agree": 3, "disagree": 0}, "on_each_pair's_order": {"agree": 2, "disagree": 0, "too_close_to_tell": 1}, "mean_difference": 86.7, "mean_absolute_difference_as_percent_of_the_mean_size": 46.4, "mean_absolute_difference_in_changes_between_members_as_percent_of_their_mean_size": 75.0}, "LAK against r²SCAN": {"on_each_member's_sign": {"agree": 3, "disagree": 0}, "on_each_pair's_order": {"agree": 2, "disagree": 0, "too_close_to_tell": 1}, "mean_difference": 23.3, "mean_absolute_difference_as_percent_of_the_mean_size": 12.5, "mean_absolute_difference_in_changes_between_members_as_percent_of_their_mean_size": 8.3}}}]}